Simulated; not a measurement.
{"formula": "La(SeO3)F", "space_group": "P2_1/m", "property": "Seebeck coefficient against doping and temperature", "of": {"carriers": "holes"}, "method": {"name": "Boltzmann equation at a constant relaxation time, on r²SCAN's bands with spin–orbit coupling", "program": "The DFT code and BoltzTraP2 26.3.1", "known_error": "In our only tests with gaps over 1 eV in r²SCAN, on three oxides and TiCoSb, whose gaps reach 2.2 eV, it fell short of all 14 measured coefficients, typically by a third."}, "notes": ["BoltzTraP2 interpolated the bands from 218 k-points that symmetry leaves distinct, and misses further points near the edges by about 1 meV.", "Each mass is that of one parabolic band with as many holes and the same conductivity or Seebeck coefficient.", "The values without an axis are for grains of all orientations side by side. In so low a symmetry the axes are the conductivity's principal ones, which are found anew at each doping and temperature.", "While one sign of carrier conducts, the coefficient depends on how the relaxation time changes with energy, and not on its length. The second set of values has scattering in proportion to the density of states, which in doped crystals missed measurements by more, nearly always falling short, and sometimes had the wrong sign.", "Doping only moves the Fermi level in the static crystal's bands, which is crude at 10²¹ per cm³. Phonon drag and polarons are left out, and whether the crystal can be so doped or so heated isn't calculated.", "The remaining notes are on the crystal's structure and ground state.", "The gap in r²SCAN is typically 20 to 30% too narrow, by our tests."], "caution": "Some of these results are doubtful; see the notes after them.", "structure": {"cell": {"a": 4.693, "b": 7.404, "c": 6.8, "beta": 98.19}, "sites": [["La", "2e", 0.0505, 0.25, 0.146], ["Se", "2e", 0.8122, 0.25, 0.6496], ["O", "2e", 0.068, 0.25, 0.5017], ["O", "4f", 0.0816, 0.5791, 0.1847], ["F", "2e", 0.5515, 0.25, 0.1597]], "relaxed_in": "r²SCAN", "starting_structure": "a guess, made by putting other elements into another crystal's structure, and relaxing or resizing it with learned potentials"}, "values": {"net_doping_per_cm3": [1e+18, 1e+19, 1e+20, 1e+21], "seebeck_coefficient_microvolt_per_K": {"300 K": [641, 443, 249, 91], "600 K": [729, 530, 334, 149], "900 K": [771, 573, 375, 181]}, "seebeck_coefficient_with_scattering_by_density_of_states_microvolt_per_K": {"300 K": [588, 390, 200, 52], "600 K": [679, 481, 285, 114], "900 K": [734, 536, 339, 156]}, "seebeck_coefficient_by_axis_microvolt_per_K": {"best conducting": {"300 K": [645, 447, 254, 99], "600 K": [738, 540, 343, 159], "900 K": [781, 582, 384, 190]}, "second": {"300 K": [625, 427, 232, 55], "600 K": [689, 491, 293, 99], "900 K": [724, 526, 328, 131]}, "third": {"300 K": [645, 447, 252, 87], "600 K": [720, 522, 324, 134], "900 K": [755, 556, 358, 161]}}, "conductivity_over_relaxation_time_1e18_per_ohm_m_s": {"300 K": [0.012, 0.12, 1.2, 11], "600 K": [0.011, 0.11, 1.1, 10], "900 K": [0.01, 0.1, 1.0, 9.5]}, "conductivity_over_relaxation_time_by_axis_1e18_per_ohm_m_s": {"best conducting": {"300 K": [0.026, 0.26, 2.6, 25], "600 K": [0.025, 0.25, 2.5, 24], "900 K": [0.024, 0.24, 2.4, 23]}, "second": {"300 K": [0.0076, 0.075, 0.74, 5.4], "600 K": [0.0055, 0.055, 0.53, 4.0], "900 K": [0.004, 0.04, 0.39, 3.1]}, "third": {"300 K": [0.0033, 0.033, 0.33, 3.1], "600 K": [0.003, 0.03, 0.3, 2.7], "900 K": [0.0025, 0.025, 0.25, 2.3]}}, "fermi_level_below_the_valence_band_top_eV": {"300 K": [-0.13, -0.07, 0.0, 0.1], "600 K": [-0.31, -0.19, -0.07, 0.08], "900 K": [-0.52, -0.34, -0.16, 0.05]}, "conductivity_mass_in_electron_masses": {"300 K": [2.3, 2.3, 2.3, 2.5], "600 K": [2.5, 2.5, 2.5, 2.7], "900 K": [2.8, 2.8, 2.8, 3.0]}, "seebeck_mass_in_electron_masses": {"300 K": [3.1, 3.1, 3.1, 3.2], "600 K": [3.1, 3.1, 3.1, 3.0], "900 K": [2.9, 2.9, 2.8, 2.7]}, "highest_power_factor_over_relaxation_time_1e10_W_per_m_K2_s": {"300 K": 10, "600 K": 23, "900 K": 31}, "doping_at_that_power_factor_per_cm3": {"300 K": 4e+20, "600 K": 9e+20, "900 K": 1e+21}, "seebeck_coefficient_at_that_power_factor_microvolt_per_K": {"300 K": 138, "600 K": 160, "900 K": 181}, "gap_of_these_bands_eV": 4.62}, "ground_state": {"method": "r²SCAN", "program": "dft", "energy_above_hull_meV_per_atom": 57, "magnetic_order": "none"}, "notes_on_the_results": {"notes": ["The bands have a gap of 4.62 eV, against a gap of 4.63 eV without spin–orbit coupling. r²SCAN puts empty f bands too low and filled ones too high, so these results would be unreliable if the narrow f bands of La lay near a band edge, which this calculation doesn't tell.", "Within 0.3 eV of their top, the valence bands have maxima at the zone-boundary point k = (0.5, 0, 0) (one valley). Here k is in the reciprocal axes of the conventional cell. Valleys with a barrier of under 15 meV between them count as one.", "The highest power factor is sought among the dopings of 10¹⁷ to 10²¹ per cm³ that give the coefficient the carriers' own sign, and leave the Fermi level within 0.5 eV of the gap. At 900 K it is still rising at one of those limits.", "The remaining notes are on the crystal's structure and ground state.", "Another structure of this formula, one from the Materials Project in space group P2_1/c, lies 53 meV per atom below the crystal."]}, "run_times": {"this_property": ["r²SCAN+SOC single point with band energies, 2 runs (12 atoms, 45 k-points): 20 s (bands at 58 k-points) and 39 s (bands at 196 k-points) on 16 vCPUs (Intel Xeon).", "BoltzTraP2, band interpolation and Boltzmann transport (12 atoms, 17 bands, 218 irreducible k-points): 8 s on 4 vCPUs (AMD EPYC).", "BoltzTraP2, band interpolation and search for valleys (12 atoms, 17 bands, 218 irreducible k-points): 3 s on 4 vCPUs (AMD EPYC).", "Together these used 16 vCPU-minutes."]}}